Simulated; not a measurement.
{"material": "amorphous SiO₂/largely crystalline HfO₂ with an oxide layer of 75% Sm and 25% P", "family": "dipole layers between amorphous silica and largely crystalline hafnia", "design": {"dopant": "Sm", "codopant": "P", "share": 25}, "added_cations_1e14_per_cm2": {"P": 1.81, "Sm": 5.44}, "method": "Learned potentials made this structure. NEP89 quenched the two films, and PET-MAD relaxed them, and then, with every mass set to 25 u, melted the middle of the stack at 5000 K, held it at 3200 K for 4.5 ps, cooled it to 1400 K in 9 ps and then to 100 K, and relaxed it. r²SCAN in our DFT code at 500 eV (PAW, Γ point, dipole correction) then relaxed it for up to 12 steps, towards 0.12 eV/Å. Atoms tagged 0 stayed where the potentials put them, and those tagged 2 moved as one body. The undoped stacks' and crystalline oxides' values were calculated beforehand in our DFT code, with the same PAW files. A threshold shift is the vacuum step of a blank, which is the same stack with a layer of HfO₂, less this stack's. The learned potential is poor for open 4f shells, so it melted Y in place of Sm, and only the DFT relaxation tells the two apart. There Sm is trivalent, with its 4f electrons held in the core, so their levels are left out of the gap. In trials with P alone, no chain of bonds joined the silica to the hafnia in 3 of 16 cells. The shift of such a cell is that of two separate faces with the oxide between them, and not of a bonded gate stack.", "check_against_measurements": "This method missed its check: for six elements, differences between mean shifts were 0.32 V off, where 0.25 was allowed and predicting no change gives 0.44. That supports a large change's direction, and not its size. The other quantities are unchecked. No measured shift was compared for P. No measured shift was compared for Sm.", "limits": "There is no silicon channel, gate metal or fixed charge, and the layer was put at the interface by hand. The potentials have no explicit long-range electrostatics. PET-MAD's energies favour large dipoles more than r²SCAN's do, so it probably exaggerates differences between layers. The slab's free faces can set its gap. The melt's height is fixed by an assumed volume for each oxide, which the added thickness mostly repeats.", "note": "This is one small glass. Its step scatters from glass to glass by 0.6 to 1.2 V, depending on the layer, so only the mean of many is a prediction. A state's shares are as our DFT code divides it among the atoms, and another division would give other shares.", "caution": "Some of these results are doubtful; see the notes after them.", "zero_of_the_shifts": "The blank only adds HfO₂ to HfO₂, which should shift nothing, yet its vacuum step lies 0.26 ± 0.05 V from that of the stack with no layer, for an unknown cause. So the zero of these shifts is unsure by about that much, and those from the blank were mostly more negative than the measured ones.", "threshold_shift_of_all_cells_V": {"mean": -0.531, "standard_error": 0.08, "cells": 126, "mean_from_the_stack_with_no_layer": -0.278}, "r2SCAN": {"vacuum_step_hafnia_less_silica_eV": 0.401, "slab_gap_eV": 3.361, "highest_filled_state_shares": {"O": 0.95, "Si": 0.0, "Hf": 0.05, "Sm": 0.0, "P": 0.0}, "lowest_empty_state_shares": {"O": 0.52, "Si": 0.08, "Hf": 0.01, "Sm": 0.39, "P": 0.0}, "threshold_shift_V": -2.226, "largest_force_left_eV_per_angstrom": 0.174, "dopants": {"P": {"effective_coordination_number": 3.93, "oxygen_bond_angstrom": 1.539, "share_of_its_oxygens_on_Si": 0.12, "share_of_its_oxygens_on_Hf": 0.38}, "Sm": {"effective_coordination_number": 4.59, "oxygen_bond_angstrom": 2.274, "share_of_its_oxygens_on_Si": 0.23, "share_of_its_oxygens_on_Hf": 0.62}}, "Si_O_Si_bridges": 45, "oxygens_on_one_Si": 6, "O_O_bonds": 0}, "structure_from_the_learned_potentials": {"cell_angstrom": [10.5, 10.5, 30.0], "elements": "O Si O O O O O O Si Si O O O Si O O O Si O O Si O O O Si Si O Si Si Si Si O O O O O O Si Si O Si O Si O O O O O Si Si O O O Si O O O Si O O Si O Si O O Si Si O O O O O Hf O O O Hf O O O O O O O O O Hf O Hf O O O O O O O Hf O O O O O Hf O Hf O O O Hf O Hf Hf Hf O O O Hf O Hf Hf O O O Hf Hf O Hf O Hf O O Hf O O O Hf O Hf Hf Hf O Hf O O Sm O O O Sm Sm O O O P O Sm O O Sm O P O O O Sm O", "tags": "1100001100011111010100011011000110001000100101011100010010010101011010002121112222112222121221221112211112122222121211112112212221221111121221111111111111111111111111", "positions_angstrom": [[9.435, 1.645, 12.738], [0.842, 1.133, 9.598], [7.84, 9.416, 5.926], [8.157, 5.403, 7.715], [1.144, 0.239, 6.172], [3.814, 4.537, 5.913], [6.463, 8.915, 10.736], [6.822, 0.848, 9.941], [5.002, 1.686, 6.448], [2.759, 5.348, 6.875], [5.724, 2.92, 5.702], [3.635, 1.617, 11.863], [4.388, 10.287, 10.071], [3.242, 0.183, 11.166], [5.826, 6.883, 12.502], [3.361, 6.299, 12.543], [7.448, 3.324, 9.223], [8.883, 5.556, 11.441], [1.737, 1.59, 8.294], [3.064, 9.527, 12.3], [8.158, 5.497, 6.087], [0.932, 2.723, 5.974], [3.029, 6.828, 6.294], [9.365, 4.748, 10.147], [9.783, 8.135, 11.984], [9.995, 9.21, 8.978], [9.775, 8.675, 10.461], [0.519, 2.02, 12.551], [6.322, 9.556, 6.492], [4.019, 7.942, 6.91], [8.679, 4.283, 8.765], [5.055, 5.708, 10.335], [10.03, 6.548, 12.0], [1.177, 5.092, 6.774], [6.14, 9.698, 8.109], [0.122, 8.522, 5.929], [1.32, 0.706, 13.166], [4.744, 5.787, 8.772], [5.435, 4.437, 6.156], [9.903, 0.354, 9.027], [4.687, 5.702, 11.944], [5.652, 0.36, 5.831], [0.051, 3.935, 6.552], [4.82, 4.132, 12.463], [9.838, 3.474, 7.947], [5.177, 2.888, 10.31], [8.956, 8.503, 7.965], [1.855, 0.094, 10.341], [1.736, 9.664, 13.282], [6.234, 2.297, 9.299], [4.578, 7.365, 8.346], [5.369, 8.294, 6.078], [9.338, 4.465, 5.598], [6.972, 7.686, 11.688], [8.583, 6.984, 5.687], [2.973, 9.179, 6.819], [0.558, 2.147, 10.84], [1.333, 9.26, 6.776], [5.412, 1.902, 7.993], [1.198, 3.217, 13.354], [9.041, 8.372, 6.343], [8.202, 8.573, 12.465], [1.845, 1.586, 6.675], [7.742, 6.56, 10.836], [5.596, 4.886, 7.719], [4.958, 2.607, 11.896], [5.892, 9.977, 9.653], [3.397, 1.702, 6.265], [0.385, 8.87, 12.82], [3.217, 5.222, 8.458], [0.969, 8.95, 8.333], [6.674, 5.241, 5.458], [6.468, 7.784, 24.116], [3.975, 5.024, 15.271], [10.424, 6.045, 24.489], [9.578, 4.248, 18.97], [9.895, 4.2, 16.842], [9.258, 2.531, 20.882], [2.366, 9.541, 24.536], [5.171, 9.533, 24.486], [2.685, 4.286, 22.712], [10.465, 4.297, 22.526], [6.87, 4.023, 19.105], [6.417, 6.207, 20.426], [2.367, 6.035, 24.53], [7.941, 0.787, 22.725], [6.467, 0.784, 24.112], [7.613, 9.538, 24.542], [1.392, 8.745, 16.644], [10.472, 0.788, 22.529], [1.18, 9.512, 20.377], [10.417, 2.548, 24.48], [2.691, 0.786, 22.721], [7.307, 9.399, 17.182], [5.222, 7.778, 22.528], [7.943, 7.791, 22.732], [5.489, 8.476, 17.399], [1.123, 7.73, 18.391], [9.522, 0.696, 18.855], [5.214, 4.283, 22.52], [2.361, 2.54, 24.531], [4.301, 2.728, 20.813], [8.294, 2.479, 19.023], [1.305, 2.436, 20.233], [2.5, 6.071, 18.168], [10.473, 7.802, 22.536], [8.805, 5.77, 17.164], [7.937, 4.292, 22.719], [3.805, 6.035, 23.003], [7.608, 2.537, 24.531], [9.055, 6.041, 23.016], [1.217, 4.29, 24.109], [0.117, 7.82, 20.213], [5.22, 0.78, 22.525], [1.994, 0.12, 17.153], [5.17, 6.029, 24.481], [4.918, 7.72, 20.437], [10.123, 8.742, 16.004], [0.264, 0.723, 20.459], [8.026, 5.923, 19.211], [5.166, 2.536, 24.478], [7.04, 4.478, 14.89], [2.436, 7.016, 16.344], [1.223, 7.791, 24.119], [1.218, 0.79, 24.114], [3.888, 5.995, 20.895], [3.806, 9.536, 23.008], [7.613, 6.034, 24.54], [9.051, 2.541, 23.006], [6.122, 9.043, 19.448], [10.423, 9.549, 24.5], [3.801, 2.537, 23.002], [8.745, 2.654, 17.107], [6.647, 6.757, 17.841], [6.993, 1.029, 19.49], [0.361, 4.133, 20.514], [8.952, 7.854, 18.928], [6.463, 4.285, 24.108], [8.04, 9.76, 19.1], [9.059, 9.541, 23.02], [2.692, 7.789, 22.724], [5.093, 4.475, 20.218], [9.148, 9.522, 20.878], [9.344, 6.074, 20.855], [5.697, 5.166, 16.568], [2.21, 8.985, 14.645], [4.266, 9.868, 16.465], [8.306, 4.654, 12.668], [3.684, 7.136, 14.543], [7.824, 0.618, 12.084], [5.512, 7.354, 15.715], [3.998, 7.58, 18.57], [8.317, 6.564, 14.3], [8.284, 5.042, 14.239], [9.566, 4.436, 14.83], [4.938, 0.735, 20.208], [4.057, 1.068, 18.256], [1.416, 4.445, 16.957], [2.462, 3.556, 15.14], [1.355, 5.752, 19.871], [3.454, 0.62, 16.943], [3.431, 1.748, 15.9], [3.983, 9.427, 20.957], [6.171, 1.778, 12.554], [8.35, 7.679, 16.253], [4.186, 4.848, 18.388]]}, "structure_after_r2SCAN": {"cell_angstrom": [10.5, 10.5, 30.0], "elements": "O Si O O O O O O Si Si O O O Si O O O Si O O Si O O O Si Si O Si Si Si Si O O O O O O Si Si O Si O Si O O O O O Si Si O O O Si O O O Si O O Si O Si O O Si Si O O O O O Hf O O O Hf O O O O O O O O O Hf O Hf O O O O O O O Hf O O O O O Hf O Hf O O O Hf O Hf Hf Hf O O O Hf O Hf Hf O O O Hf Hf O Hf O Hf O O Hf O O O Hf O Hf Hf Hf O Hf O O Sm O O O Sm Sm O O O P O Sm O O Sm O P O O O Sm O", "tags": "1100001100011111010100011011000110001000100101011100010010010101011010002121112222112222121221221112211112122222121211112112212221221111121221111111111111111111111111", "positions_angstrom": [[9.216, 1.862, 12.482], [0.785, 1.165, 9.554], [7.84, 9.416, 5.926], [8.157, 5.403, 7.715], [1.144, 0.239, 6.172], [3.814, 4.537, 5.913], [6.348, 8.92, 10.718], [6.733, 0.868, 9.995], [5.002, 1.686, 6.448], [2.759, 5.348, 6.875], [5.724, 2.92, 5.702], [3.435, 1.764, 11.693], [4.303, 10.317, 10.065], [3.137, 0.266, 11.128], [5.71, 6.929, 12.455], [3.196, 6.467, 12.293], [7.448, 3.324, 9.223], [8.81, 5.606, 11.419], [1.737, 1.59, 8.294], [2.925, 9.73, 12.371], [8.158, 5.497, 6.087], [0.932, 2.723, 5.974], [3.029, 6.828, 6.294], [9.343, 4.82, 10.127], [9.688, 8.189, 11.972], [9.995, 9.21, 8.978], [9.729, 8.626, 10.421], [0.295, 2.241, 12.337], [6.322, 9.556, 6.492], [4.019, 7.942, 6.91], [8.679, 4.283, 8.765], [5.073, 5.729, 10.313], [9.928, 6.597, 12.056], [1.177, 5.092, 6.774], [6.14, 9.698, 8.109], [0.122, 8.522, 5.929], [1.073, 0.959, 13.041], [4.744, 5.787, 8.772], [5.435, 4.437, 6.156], [9.903, 0.354, 9.027], [4.552, 5.801, 11.876], [5.652, 0.36, 5.831], [0.051, 3.935, 6.552], [4.584, 4.243, 12.402], [9.838, 3.474, 7.947], [5.157, 2.974, 10.291], [8.956, 8.503, 7.965], [1.742, 0.112, 10.336], [1.526, 9.944, 13.252], [6.212, 2.322, 9.321], [4.578, 7.365, 8.346], [5.369, 8.294, 6.078], [9.338, 4.465, 5.598], [6.883, 7.699, 11.661], [8.583, 6.984, 5.687], [2.973, 9.179, 6.819], [0.475, 2.28, 10.667], [1.333, 9.26, 6.776], [5.412, 1.902, 7.993], [0.858, 3.526, 13.062], [9.041, 8.372, 6.343], [8.103, 8.607, 12.429], [1.845, 1.586, 6.675], [7.687, 6.617, 10.789], [5.596, 4.886, 7.719], [4.762, 2.728, 11.853], [5.819, 10.005, 9.65], [3.397, 1.702, 6.265], [0.262, 9.036, 12.739], [3.217, 5.222, 8.458], [0.969, 8.95, 8.333], [6.674, 5.241, 5.458], [5.776, 7.985, 23.996], [3.546, 5.202, 15.147], [9.732, 6.246, 24.369], [8.893, 4.472, 18.888], [9.268, 4.361, 16.832], [8.568, 2.737, 20.76], [1.674, 9.743, 24.416], [4.478, 9.734, 24.365], [1.992, 4.487, 22.592], [9.773, 4.498, 22.406], [6.179, 4.217, 18.919], [5.762, 6.366, 20.358], [1.674, 6.237, 24.41], [7.248, 0.988, 22.605], [5.774, 0.986, 23.992], [6.92, 9.739, 24.422], [0.86, 8.937, 16.518], [9.779, 0.989, 22.409], [0.492, 9.713, 20.239], [9.724, 2.75, 24.36], [1.998, 0.988, 22.601], [6.719, 9.616, 17.072], [4.529, 7.979, 22.407], [7.251, 7.992, 22.611], [4.905, 8.675, 17.304], [0.49, 7.935, 18.239], [8.851, 0.898, 18.752], [4.522, 4.484, 22.4], [1.668, 2.742, 24.411], [3.586, 2.965, 20.711], [7.623, 2.658, 18.925], [0.607, 2.645, 20.11], [1.883, 6.276, 18.073], [9.781, 8.004, 22.416], [7.946, 5.786, 16.983], [7.245, 4.494, 22.599], [3.112, 6.236, 22.883], [6.915, 2.739, 24.411], [8.363, 6.242, 22.895], [0.524, 4.491, 23.989], [-0.527, 8.001, 20.082], [4.527, 0.981, 22.404], [1.368, 0.339, 17.073], [4.477, 6.23, 24.361], [4.254, 7.916, 20.322], [9.642, 8.932, 15.74], [-0.415, 0.924, 20.355], [7.346, 6.115, 19.144], [4.473, 2.737, 24.358], [6.661, 4.504, 14.658], [1.875, 7.184, 16.199], [0.53, 7.992, 23.999], [0.525, 0.991, 23.994], [3.207, 6.2, 20.751], [3.114, 9.738, 22.888], [6.92, 6.235, 24.42], [8.358, 2.743, 22.886], [5.485, 9.23, 19.34], [9.73, 9.75, 24.38], [3.109, 2.738, 22.881], [8.133, 2.809, 17.01], [5.984, 6.976, 17.813], [6.317, 1.221, 19.323], [-0.302, 4.352, 20.421], [8.329, 8.009, 18.747], [5.77, 4.486, 23.988], [7.391, 9.955, 18.997], [8.367, 9.742, 22.9], [1.999, 7.99, 22.604], [4.411, 4.675, 20.108], [8.468, 9.696, 20.746], [8.677, 6.286, 20.742], [5.31, 5.207, 16.538], [1.897, 9.324, 14.665], [3.735, 10.22, 16.619], [8.117, 4.677, 12.555], [3.276, 7.332, 14.386], [7.574, 0.647, 12.326], [5.122, 7.641, 15.561], [3.368, 7.806, 18.436], [7.975, 6.598, 14.164], [7.94, 5.079, 14.113], [9.208, 4.499, 14.785], [4.195, 0.944, 20.026], [3.253, 1.662, 18.098], [0.783, 4.712, 16.969], [1.858, 3.845, 15.056], [0.675, 5.983, 19.77], [2.785, 0.943, 16.861], [2.751, 1.888, 15.655], [3.282, 9.584, 20.823], [5.873, 1.868, 12.622], [7.801, 7.857, 16.141], [3.557, 5.061, 18.27]]}, "notes_on_the_results": {"known_limit": "Where our DFT code holds a lanthanide's 4f shell in the core, it uses pslibrary's PAW files with an added f projector. That projector was set by agreement with VASP, so a repeat in VASP isn't wholly independent. "}, "run_times": ["melt and quench of 2 cells with the learned potential PET-MAD, 64 runs (166 atoms): 2,978 to 6,451 s each on 4 vCPUs (AMD EPYC, Intel Xeon).", "r²SCAN relaxation in our DFT code, 128 runs (166 atoms): 169 to 1,270 s each on 16 vCPUs (AMD EPYC, Intel Xeon).", "HSE06 single point in our DFT code, 3 runs (166 atoms): 434 to 578 s each on 16 vCPUs (AMD EPYC)."]}